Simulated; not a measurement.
{"property": "binding energies and charge levels of a defect pair", "host": "wurtzite GaN", "formula": "GaN", "space_group": "P6_3mc", "defect": "As on a site of N next to Li on a site of Ga", "symbol": "As_N–Li_Ga", "method": "The defects' values and the gaps are calculated by DFT, and not measured. The main ones are the hybrid HSE06's, with r²SCAN's beside them where those were obtained. The program is the DFT code, a plane-wave PAW code, at 420 eV, with one mean-value k-point in each supercell. In every functional the cell is held at r²SCAN's lattice, and the host's sites and the distances between them are r²SCAN's. At each charge r²SCAN relaxed many starts in the small cell (sites, bonds made or broken, spins and random moves), and the best of those in the main cell. HSE06 then relaxed the best few at the charges that might be stable, with further starts where a carrier might settle on one atom. Charged cells have Kumagai and Oba's correction (Phys. Rev. B 89, 195205), by our own code, with the static permittivity. Band edges are the perfect crystal's in the same functional, a hybrid's from a coarse mesh plus r²SCAN's change to a fine one, and they aren't shifted to the measured gap. As a check of the size, r²SCAN's lowest structures were relaxed again in the large cell. There is no spin–orbit coupling, dispersion term or vibrational energy. Each run's spin is collinear and fixed. Open shells with no net spin were tried only on dangling bonds in a covalent crystal, or where some moments had turned over by themselves. Holes on separate anions were mostly tried only with parallel spins, so their net spin is undecided.", "known_error": "Against 60 measured levels of pairs, most of them in Si and none a deep one in an oxide, this method's HSE06 missed by 0.09 eV on average and by at most 0.42, so close levels or spins may be in the wrong order, and 14 of the 60 came out metastable or at or beyond a band's edge. Against 18 measured binding energies HSE06 missed by 0.21 eV on average and by at most 0.74, nearly always binding too strongly. Other functionals' values weren't checked against measurements. Levels in wide-gap oxides and nitrides are probably less sure, since they move with the share of exact exchange. The large cell moved about 95% of r²SCAN's levels and bindings by 0.09 eV or less, though it tends to move a layered host's further. Searching 61 defects again, with three times the random moves, found a lower state in HSE06 for 5 of them, by 0.2 to 0.5 eV, and at 7 of 183 stable charges.", "definitions": "The two parts are nearest neighbours of their kinds of site, except where an atom has left its site and joins them, and an interstitial lies beside its partner or on an atom beside it. A binding energy is the separate parts' energy less the pair's, so it's positive where they attract. At a fixed charge the parts share it in the cheapest way that their counted states allow, which may leave a hole (h⁺) or an electron (e⁻) to the crystal. At a given Fermi level each has its own stable charge, and electrons come and go at that level. A neutral defect is the lowest of its neutral state and its charged ones with their carriers given to the crystal, at the band's edge or self-trapped. Each charge has the lowest sites, shape and spin that were found for it, so a level may join states on unlike sites. Levels are thermodynamic. Stable charges, structures and unlabelled values are HSE06's. A level at or just beyond an edge is of a localised state, and may lie inside the real gap, above all where HSE06's is too narrow. Another functional's values are for the same charges, from its own valence band, and may lie outside its own gap. They're left out where no such state was obtained in it, or its lowest isn't counted. A state isn't counted if a carrier has over 30% of its weight spread on the far half of the atoms, so shallow, hydrogen-like levels are missing, and such a donor or acceptor shows as charged across the gap. Nor is one in which the host breaks down at an extreme charge, by joining its anions with more holes than the parts bring or by further atoms leaving their sites, though most that have a milder charge's shape do count, as do most pairs with v_O at +2. Such states weren't searched in full. A state's energy is its cell's less the perfect cell's, with its electrons exchanged at the valence band's top and no reservoir for its atoms. Its nearest atoms are in Å from its middle. An atom's moment is the spin in its share of the cell, which can be a neighbour's dangling bond's. A small v is a vacancy.", "notes_with_values_in_HSE06_unless_they_name_another_method": ["Some of these results are doubtful; see the notes after them."], "band_gap_eV": {"HSE06": 3.2, "r2SCAN": 2.35}, "binding_energies": {"at_fixed_charge": [{"reaction": "As_N(+1) + Li_Ga(+1) + 2 h⁺ → As_N–Li_Ga(+4)", "doubt": "Undecided, since in HSE06 it would move by -0.6 eV with the rearranged states that aren't counted.", "binding_eV": {"HSE06": 4.2}}, {"reaction": "As_N(+1) + Li_Ga(+1) → As_N–Li_Ga(+2)", "doubt": "Undecided, since in HSE06 it would move by +0.5 eV with the rearranged states that aren't counted.", "binding_eV": {"HSE06": 3.78}}, {"reaction": "As_N(+1) + Li_Ga(0) → As_N–Li_Ga(+1)", "binding_eV": {"HSE06": 2.91, "r2SCAN": 2.4, "r2SCAN_in_the_large_cell": 2.43}}, {"reaction": "As_N(0) + Li_Ga(0) → As_N–Li_Ga(0)", "binding_eV": {"HSE06": 2.2, "r2SCAN": 2.02, "r2SCAN_in_the_large_cell": 2.04}}, {"reaction": "As_N(0) + Li_Ga(-1) → As_N–Li_Ga(-1)", "binding_eV": {"HSE06": 1.46, "r2SCAN": 1.43, "r2SCAN_in_the_large_cell": 1.41}}, {"reaction": "As_N(0) + Li_Ga(-2) → As_N–Li_Ga(-2)", "binding_eV": {"HSE06": 0.49, "r2SCAN": 0.46, "r2SCAN_in_the_large_cell": 0.45}}], "by_fermi_level_in_HSE06": [{"fermi_level": "the valence band's top", "reaction": "As_N(+1) + Li_Ga(+1) → As_N–Li_Ga(+4) + 2 e⁻", "binding_eV": {"HSE06": 4.2}}, {"fermi_level": "mid-gap", "reaction": "As_N(0) + Li_Ga(-2) → As_N–Li_Ga(-1) + e⁻", "binding_eV": {"HSE06": 1.04}}, {"fermi_level": "the conduction band's bottom", "reaction": "As_N(0) + Li_Ga(-2) → As_N–Li_Ga(-2)", "binding_eV": {"HSE06": 0.49}}], "between_neutral_defects_in_HSE06": {"binding_eV": {"HSE06": 2.2}, "with_their_carriers_in_the_crystal": []}, "further_apart_in_r2SCAN": {"charge": -2, "about": "Some pairings beyond nearest neighbours, on the nearest pair's kinds of site, each relaxed once at its spin, with no search. A negative energy means that it's bound more strongly.", "pairings": [{"sites_apart_Å": 3.23, "energy_above_the_nearest_pair_eV": {"r2SCAN": 0.26}}, {"sites_apart_Å": 3.73, "energy_above_the_nearest_pair_eV": {"r2SCAN": 0.41}}, {"sites_apart_Å": 3.74, "energy_above_the_nearest_pair_eV": {"r2SCAN": 0.42}}, {"sites_apart_Å": 3.74, "energy_above_the_nearest_pair_eV": {"r2SCAN": 0.43}}, {"sites_apart_Å": 4.54, "energy_above_the_nearest_pair_eV": {"r2SCAN": 0.39}}, {"sites_apart_Å": 4.54, "energy_above_the_nearest_pair_eV": {"r2SCAN": 0.42}}]}}, "stable_charges_in_HSE06": [4, 2, 1, 0, -1, -2], "charge_transition_levels": [{"transition": "(+4/+2)", "above_valence_band_eV": {"HSE06": 0.21}, "below_conduction_band_in_HSE06_eV": 2.99}, {"transition": "(+2/+1)", "above_valence_band_eV": {"HSE06": 0.92}, "below_conduction_band_in_HSE06_eV": 2.28}, {"transition": "(+1/0)", "above_valence_band_eV": {"HSE06": 1.12, "r2SCAN": 0.44, "r2SCAN_in_the_large_cell": 0.44}, "below_conduction_band_in_HSE06_eV": 2.08}, {"transition": "(0/-1)", "above_valence_band_eV": {"HSE06": 1.33, "r2SCAN": 0.86, "r2SCAN_in_the_large_cell": 0.87}, "below_conduction_band_in_HSE06_eV": 1.87}, {"transition": "(-1/-2)", "above_valence_band_eV": {"HSE06": 2.15, "r2SCAN": 1.69, "r2SCAN_in_the_large_cell": 1.68}, "below_conduction_band_in_HSE06_eV": 1.05}], "levels_of_metastable_charges_between": [{"transition": "(+4/+3)", "above_valence_band_eV": {"HSE06": 0.42, "r2SCAN": -0.18}, "below_conduction_band_in_HSE06_eV": 2.78}, {"transition": "(+3/+2)", "above_valence_band_eV": {"HSE06": 0.0}, "below_conduction_band_in_HSE06_eV": 3.2}], "parts_alone": {"As_N": {"stable_charges_in_HSE06": [1, 0], "charge_transition_levels": [{"transition": "(+1/0)", "above_valence_band_eV": {"HSE06": 0.4, "r2SCAN": 0.06, "r2SCAN_in_the_large_cell": 0.05}, "below_conduction_band_in_HSE06_eV": 2.79}]}, "Li_Ga": {"stable_charges_in_HSE06": [1, 0, -1, -2], "charge_transition_levels": [{"transition": "(+1/0)", "above_valence_band_eV": {"HSE06": 0.05, "r2SCAN": -0.15, "r2SCAN_in_the_large_cell": -0.08}, "below_conduction_band_in_HSE06_eV": 3.15}, {"transition": "(0/-1)", "above_valence_band_eV": {"HSE06": 0.59, "r2SCAN": 0.26, "r2SCAN_in_the_large_cell": 0.24}, "below_conduction_band_in_HSE06_eV": 2.61}, {"transition": "(-1/-2)", "above_valence_band_eV": {"HSE06": 1.17, "r2SCAN": 0.72, "r2SCAN_in_the_large_cell": 0.72}, "below_conduction_band_in_HSE06_eV": 2.03}]}}, "states": [{"method": "HSE06", "charge": 4, "stable_for_fermi_levels_eV": [0.0, 0.21], "net_spin_μB": 0, "structure": "One As lies between the sites, with 3 N at 1.84 to 1.90 Å, 1 Li at 2.34 Å and 2 Ga at 2.52 Å. One Li lies between the sites, with 3 N at 1.95 to 2.08 Å, 1 As at 2.34 Å and 3 Ga at 2.51 to 2.53 Å. A 4-fold site of N is empty, 3.06 Å from the As and 1.53 Å from the Li. A 4-fold site of Ga is empty, 1.12 Å from the As and 1.43 Å from the Li. The two empty sites are 1.95 Å apart. Those two atoms are 2.34 Å apart. Of the host's other atoms, these have drawn together: Ga–N from 3.23 to 2.29 Å.", "energy_eV": {"HSE06": -891.611}, "of_which_Kumagai_Oba_correction_eV": 2.517, "nearest_atoms": ["As 1.17 0.67 0.84", "Li -0.13 -0.08 -0.96", "N 1.70 -0.76 -0.29", "N 0.19 1.86 -0.28", "N 0.28 0.16 2.37", "N 0.27 0.16 -2.86", "Ga -1.33 -3.01 0.52", "Ga -3.27 0.36 0.52", "Ga -1.38 -0.79 -3.02", "Ga 3.61 0.22 0.41", "Ga 1.99 3.02 0.41", "Ga 1.91 -0.78 -2.28", "Ga 0.28 2.04 -2.28"]}, {"method": "HSE06", "charge": 3, "stable_for_fermi_levels_eV": null, "net_spin_μB": 1, "structure": "One As lies between the sites, with 3 N at 1.84 to 1.91 Å, 1 Li at 2.32 Å and 2 Ga at 2.51 to 2.52 Å. One Li lies between the sites, with 3 N at 2.04 to 2.13 Å, 1 As at 2.32 Å and 3 Ga at 2.43 to 2.61 Å. A 4-fold site of N is empty, 3.08 Å from the As and 1.43 Å from the Li. A 4-fold site of Ga is empty, 1.14 Å from the As and 1.34 Å from the Li. The two empty sites are 1.95 Å apart. Those two atoms are 2.32 Å apart. Its largest moments, in μB, are 0.20 on Li, 0.20 on Ga and 0.20 on Ga.", "energy_eV": {"HSE06": -891.195}, "of_which_Kumagai_Oba_correction_eV": 1.461}, {"method": "HSE06", "charge": 2, "stable_for_fermi_levels_eV": [0.21, 0.92], "net_spin_μB": 0, "structure": "One As lies 0.88 Å from a 4-fold site of Ga, with 2 N at 2.01 Å, 1 Li at 2.17 Å and 2 Ga at 2.69 to 2.71 Å. One Li lies between the sites, with 4 N at 1.86 to 2.03 Å, 1 As at 2.17 Å and 3 Ga at 2.29 to 2.43 Å. A 4-fold site of N is empty, 1.15 Å from the As and 3.23 Å from the Li. Those two atoms are 2.17 Å apart.", "energy_eV": {"HSE06": -891.194}, "of_which_Kumagai_Oba_correction_eV": 0.646, "nearest_atoms": ["As 0.00 0.27 0.33", "Li 0.00 -0.28 -1.77", "N 0.00 -2.09 -1.35", "N 0.00 -0.05 -3.69", "N -1.44 0.89 -0.94", "N 1.44 0.88 -0.93", "Ga 0.00 -2.02 2.01", "Ga -1.76 1.15 2.16", "Ga 1.77 1.15 2.17", "Ga 0.01 -2.05 -3.23", "Ga 1.59 0.93 -3.15", "Ga -1.59 0.93 -3.16"], "next_state_found": {"method": "HSE06", "higher_by_eV": {"HSE06": 0.21}, "net_spin_μB": 2, "structure": "One As lies 0.93 Å from a 4-fold site of Ga, with 1 N at 1.98 Å, 1 Li at 2.20 Å and 1 Ga at 2.56 Å. One Li lies between the sites, with 4 N at 1.93 to 2.05 Å, 1 As at 2.20 Å and 3 Ga at 2.34 to 2.45 Å. A 4-fold site of N is empty, 1.07 Å from the As and 3.21 Å from the Li. Those two atoms are 2.20 Å apart. Its largest moments, in μB, are 0.73 on As, 0.29 on N, 0.29 on N and 0.14 on Ga."}}, {"method": "HSE06", "charge": 1, "stable_for_fermi_levels_eV": [0.92, 1.12], "net_spin_μB": 1, "structure": "One As lies 0.92 Å from a 4-fold site of N, with 1 N at 2.00 Å, 1 Li at 2.32 Å and 2 Ga at 2.40 to 2.46 Å. One Li lies between the sites, with 3 N at 1.89 to 2.06 Å, 1 As at 2.32 Å and 3 Ga at 2.41 to 2.58 Å. A 4-fold site of Ga is empty, 1.14 Å from the As and 1.18 Å from the Li. Those two atoms are 2.32 Å apart. Its largest moments, in μB, are 0.40 on As and 0.18 on N.", "energy_eV": {"HSE06": -890.277}, "of_which_Kumagai_Oba_correction_eV": 0.158, "nearest_atoms": ["As -0.74 -0.73 -0.49", "Li 0.79 0.70 0.50", "N 1.24 -0.93 -0.68", "N -0.06 0.03 2.05", "N 0.00 2.00 -0.68", "Ga -1.56 -2.91 0.12", "Ga 1.55 2.91 -0.05", "Ga -1.57 -0.82 -2.81", "Ga 3.16 0.06 -0.01", "Ga -0.08 1.88 2.62", "N 1.53 2.78 1.92"], "next_state_found": {"method": "HSE06", "higher_by_eV": {"HSE06": 0.05}, "net_spin_μB": 1, "structure": "One As lies 0.96 Å from a 4-fold site of N, with 1 N at 2.03 Å, 1 Li at 2.29 Å and 2 Ga at 2.44 to 2.45 Å. One Li lies between the sites, with 3 N at 1.93 to 2.02 Å, 1 As at 2.29 Å and 2 Ga at 2.38 Å. A 4-fold site of Ga is empty, 1.08 Å from the As and 1.22 Å from the Li. Those two atoms are 2.29 Å apart. Its largest moments, in μB, are 0.40 on As, 0.14 on N and 0.12 on N."}}, {"method": "HSE06", "charge": 0, "stable_for_fermi_levels_eV": [1.12, 1.33], "net_spin_μB": 0, "structure": "One As lies 0.68 Å from a 4-fold site of N, with 1 N at 2.17 Å, 1 Li at 2.31 Å and 3 Ga at 2.34 to 2.56 Å. One Li lies 0.94 Å from a 4-fold site of Ga, with 3 N at 1.88 to 1.98 Å, 1 As at 2.31 Å and 3 Ga at 2.53 to 2.63 Å. Those two atoms are 2.31 Å apart.", "energy_eV": {"HSE06": -889.16}, "of_which_Kumagai_Oba_correction_eV": 0, "nearest_atoms": ["As -0.76 -0.69 -0.52", "Li 0.76 0.69 0.52", "N 0.17 0.14 2.21", "N 0.20 2.12 -0.61", "N 1.40 -0.82 -0.59", "Ga -1.36 -2.85 0.17", "Ga -1.36 -0.78 -2.78", "Ga 1.75 2.98 0.04", "Ga -3.03 0.27 0.17", "Ga 0.14 1.97 2.72", "Ga 3.30 0.15 0.08"], "next_state_found": {"method": "HSE06", "higher_by_eV": {"HSE06": 0.04}, "net_spin_μB": 0, "structure": "One As lies 0.49 Å from a 4-fold site of N, with 3 Ga at 2.36 to 2.37 Å, 1 Li at 2.40 Å and 3 N at 2.81 to 2.85 Å. One Li lies 0.95 Å from a 4-fold site of Ga, with 3 N at 1.90 to 1.93 Å, 1 As at 2.40 Å and 2 Ga at 2.52 to 2.53 Å. Those two atoms are 2.40 Å apart."}}, {"method": "HSE06", "charge": -1, "stable_for_fermi_levels_eV": [1.33, 2.15], "net_spin_μB": 1, "structure": "One As lies 0.31 Å from a 4-fold site of N, with 3 Ga at 2.30 Å and 1 Li at 2.39 Å. One Li lies 0.74 Å from a 4-fold site of Ga, with 4 N at 1.96 to 2.45 Å, 1 As at 2.39 Å and 3 Ga at 2.64 Å. Those two atoms are 2.39 Å apart. Its largest moments, in μB, are 0.46 on As.", "energy_eV": {"HSE06": -887.831}, "of_which_Kumagai_Oba_correction_eV": 0.156, "nearest_atoms": ["As 0.00 0.00 1.19", "Li 0.00 0.00 -1.19", "N 1.70 0.98 -1.14", "N -1.70 0.98 -1.14", "N 0.00 -1.96 -1.14", "Ga 0.00 -2.08 2.17", "Ga 1.80 1.03 2.17", "Ga -1.80 1.03 2.17", "N 0.00 0.00 -3.64", "Ga 0.00 -1.87 -3.04", "Ga 1.63 0.94 -3.04", "Ga -1.63 0.94 -3.04"]}, {"method": "HSE06", "charge": -2, "stable_for_fermi_levels_eV": [2.15, 3.2], "net_spin_μB": 0, "structure": "One As lies 0.34 Å from a 4-fold site of N, with 1 Li at 2.25 Å and 3 Ga at 2.26 to 2.27 Å. One Li lies 0.64 Å from a 4-fold site of Ga, with 4 N at 2.00 to 2.59 Å, 1 As at 2.25 Å and 3 Ga at 2.72 to 2.73 Å. Those two atoms are 2.25 Å apart.", "energy_eV": {"HSE06": -885.683}, "of_which_Kumagai_Oba_correction_eV": 0.64, "nearest_atoms": ["As 0.00 0.00 1.13", "Li 0.00 0.00 -1.13", "N -1.74 1.00 -1.24", "N 1.74 1.00 -1.24", "N 0.00 -2.00 -1.24", "Ga 1.74 1.00 2.17", "Ga -1.74 1.00 2.16", "Ga 0.00 -2.02 2.16", "N 0.00 0.00 -3.72"], "next_state_found": {"method": "HSE06", "higher_by_eV": {"HSE06": 0.06}, "net_spin_μB": 0, "structure": "One As lies 0.31 Å from a 4-fold site of N, with 1 Li at 2.22 Å and 3 Ga at 2.26 to 2.27 Å. One Li lies 0.59 Å from a 4-fold site of Ga, with 3 N at 1.99 Å and 1 As at 2.22 Å. Those two atoms are 2.22 Å apart."}}], "search": {"charges_tried": [-4, -3, -2, -1, 0, 1, 2, 3, 4, 5, 6], "r2SCAN_relaxations_in_the_small_cell": 334, "r2SCAN_relaxations_in_the_main_cell": 53, "HSE06_relaxations": 54}, "host_crystal": {"lattice": "relaxed in r²SCAN", "primitive_cell_Å": ["3.1830 0.0000 0.0000", "-1.5915 2.7566 0.0000", "0.0000 0.0000 5.1833"], "atoms_Å": ["Ga 0.0000 1.8377 0.0001", "Ga 1.5915 0.9189 2.5917", "N 0.0000 1.8377 1.9530", "N 1.5915 0.9189 4.5447"], "static_permittivity_in_r2SCAN_xx_yy_zz": [9.6, 9.6, 10.6], "supercells": {"small": {"atoms": 72, "nearest_image_Å": 9.9}, "main": {"atoms": 156, "nearest_image_Å": 12.6, "matrix": [[3, -1, 1], [-2, -3, 2], [1, -2, -2]], "k_point": [0.23, 0.27, 0.25]}, "large": {"atoms": 312, "nearest_image_Å": 16.4}}}, "notes_on_the_results": {"notes_with_values_in_HSE06_unless_they_name_another_method": ["As_N–Li_Ga(+4) is metastable: in r²SCAN the same atoms are 3.17 eV lower as another defect, which isn't counted and wasn't itself searched. There: One Li lies between the sites, with 4 N at 1.94 to 2.52 Å, 5 Ga at 2.30 to 2.42 Å and 1 As at 2.42 Å. One As lies on a 4-fold site of Ga, with 3 N at 1.90 to 1.94 Å and 1 Li at 2.42 Å. A 4-fold site of N is empty, 4.12 Å from the Li and 1.74 Å from the As. Those two atoms are 2.42 Å apart.", "As_N–Li_Ga(+4) has a charge correction of 2.5 eV, so its energy is less sure.", "As_N–Li_Ga(+4) fits a point charge poorly, so its correction may be off by 0.2 eV, by a rough estimate.", "As_N–Li_Ga(+2) is metastable: in r²SCAN the same atoms are 0.75 eV lower as another defect, which isn't counted and wasn't itself searched. There: One As lies on a 4-fold site of Ga, with 3 N at 1.91 Å. One Li lies between the sites, with 3 N at 1.91 to 1.94 Å and 6 Ga at 2.30 to 2.37 Å. A 4-fold site of N is empty, 1.95 Å from the As and 2.70 Å from the Li. Those two atoms are 4.34 Å apart.", "As_N–Li_Ga(+2) is metastable: in HSE06 the same atoms are 0.52 eV lower as another defect, which isn't counted and wasn't itself searched. There: One As lies 0.80 Å from a 4-fold site of Ga, with 2 N at 1.97 to 1.98 Å, 1 Li at 2.32 Å and 1 Ga at 2.48 Å. One Li lies between the sites, with 5 N at 1.96 to 2.53 Å, 3 Ga at 2.25 to 2.49 Å and 1 As at 2.32 Å. A 4-fold site of N is empty, 1.28 Å from the As and 3.50 Å from the Li. Those two atoms are 2.32 Å apart.", "As_N–Li_Ga(+2) has rearranged so that the As lies 0.88 Å from a site of Ga, so its binding and levels aren't those of a plain pair on nearest sites.", "In HSE06, for Fermi levels from 0.00 to 0.39 eV, the atoms of As_N–Li_Ga are lowest at the charge +3, by up to 0.71 eV, with an atom on or near another's site. That is taken as another defect and isn't counted, so the charges that are given as stable there are only metastable. There: One As lies 0.69 Å from a 4-fold site of Ga, with 2 N at 1.94 Å and 1 Li at 2.10 Å. One Li lies between the sites, with 4 N at 1.83 to 2.02 Å, 1 As at 2.10 Å and 3 Ga at 2.24 to 2.36 Å. A 4-fold site of N is empty, 1.33 Å from the As and 3.37 Å from the Li. Those two atoms are 2.10 Å apart. Its largest moments, in μB, are 0.42 on As and 0.26 on N.", "The search of As_N–Li_Ga(+4) was cut short, or few of its relaxations ended as this defect, so a lower state may be missing.", "No state of As_N–Li_Ga(+5) was found, as each relaxation that ended had changed it into other defects or distorted the whole cell.", "Li_Ga(+1) has another spin within 0.1 eV, so its spin is undecided.", "Li_Ga(+3) has a state in which atoms of the host have joined or left their sites to take the further holes, which isn't counted. It would lie under the less positive charges for a Fermi level below 0.22 eV.", "Li_Ga(+4) has a state in which atoms of the host have joined or left their sites to take the further holes, which isn't counted. It would lie under the less positive charges for a Fermi level below 0.18 eV."]}, "run_times": ["search of many r²SCAN relaxations, four at a time, in the small cell, 14 runs (72 atoms): 310 to 1,091 s each on 16 vCPUs (AMD EPYC).", "r²SCAN relaxation, in the main cell, 60 runs: 49 to 473 s each on 8 vCPUs (AMD EPYC, Intel Xeon).", "HSE06 band edges, in the primitive cell (4 atoms): 11 s on 32 vCPUs (AMD EPYC).", "r²SCAN band edges, in the primitive cell, 2 runs (4 atoms): 6 to 9 s each on 32 vCPUs (AMD EPYC).", "HSE06 relaxation, in the main cell, 55 runs: 6 to 55 s each on one H100.", "r²SCAN relaxation, in the large cell: 58 s on 32 vCPUs (AMD EPYC).", "r²SCAN relaxation, in the large cell, 6 runs: 7 to 13 s each on one H100."]}